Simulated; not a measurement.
{"formula": "BaGeTe3", "space_group": "C2/m", "property": "refractive index and optical absorption", "method": {"name": "r²SCAN+rVV10 by independent particles, moved to HSE06's gap, without excitons, local fields, phonons or spin–orbit coupling", "program": "dft", "known_error": "In our tests on 54 crystals with direct gaps over 1.2 eV, it missed the refractive index measured below the gap by 3% on average, while Abbe numbers were about a quarter too high, and absorption near the edge was often only half the measured."}, "notes": ["If p, d or f levels of Te form a band edge, spin–orbit coupling mixes them, which can brighten a weak or forbidden transition, though not one that parity forbids, and can shrink the spread between polarisations.", "The onsets share the error of HSE06's gap. In our tests on 150 semiconductors to which it gave 1 to 4 eV, HSE06 missed the measured gap by 0.3 eV on average, and was up to about 1 eV too narrow in ionic ones.", "Coordinates of k are in the reciprocal axes of the conventional cell.", "The remaining notes are on the crystal's structure and ground state.", "Without spin–orbit coupling, a narrow gap in r²SCAN+rVV10 of a compound of Sb, Te, Hg or Tl can be too wide as well as too narrow.", "With spin–orbit coupling a gap in r²SCAN+rVV10 is usually too narrow, so it needn't be nearer the real one than the gap without."], "caution": "Some of these results are doubtful; see the notes after them.", "values": {"refractive_index_at_long_wavelengths": 3.09, "electronic_permittivity": 9.52, "refractive_index_at_589_nm": 3.38, "refractive_index_at_589_nm_by_polarisation": {"at 36° from a": 3.21, "at 38° from c": 3.44, "along b": 3.51}, "birefringence_at_long_wavelengths": 0.359, "birefringence_at_589_nm": 0.295, "abbe_number": null, "onset_of_direct_absorption_at_1_per_μm_eV": 1.31, "onset_above_band_gap_eV": 0.31, "onset_of_direct_absorption_at_10_per_μm_eV": 1.63, "direct_absorption_at_589_nm_per_μm": 22, "efficiency_of_an_ideal_solar_cell_0.5_μm_thick_by_direct_absorption_percent": 26.0}, "structure": {"cell": {"a": 12.859, "b": 10.406, "c": 5.399, "beta": 92.04}, "sites": [["Ba", "4i", 0.1939, 0, 0.7737], ["Ge", "4g", 0, 0.3317, 0], ["Te", "4i", 0.3915, 0, 0.249], ["Te", "8j", 0.1363, 0.2125, 0.2672]], "relaxed_in": "r²SCAN+rVV10", "starting_structure": "a calculated one from the Alexandria database"}, "ground_state": {"method": "r²SCAN+rVV10", "program": "dft", "energy_above_hull_meV_per_atom": 98, "magnetic_order": "none"}, "notes_on_the_results": {"notes": ["Every transition is moved up by 0.37 eV, which makes the least direct gap 1.01 eV, as in HSE06. That is also its band gap, to within 0.02 eV.", "The transition across r²SCAN+rVV10's least direct gap, at a point near k = (0, 0.08, 0), is weak: its Kane energy 2|p|²/m is 0.28 eV, as a mean over polarisations. The first transition at that point whose mean Kane energy is 1 eV or more lies 1.48 eV higher.", "Some polarisation reaches 1 per μm at 1.05 eV, and at 1.41 eV all of them do, a spread of 0.36 eV. The first polarisation lies at 12° from a and the last along b, 90° apart.", "Up to 8 eV, the mean ε₂, smoothed by 0.1 eV, has peaks of 7.6 at 2.3 eV and 11 at 4.6 eV.", "Light of 589 nm lies above the direct gap, so the index there is the real part of a complex one, which we haven't tested and which can change fast with the wavelength. The mean index doesn't rise from 656 nm to 486, where it is 3.52 and 2.98, so it has no Abbe number.", "Sunlight (AM1.5G) offers 48.3 mA/cm² above the band gap of 1.00 eV, of which a film 500 nm thick on a mirror, with no reflection at its front, absorbs 40.1. With only the radiative loss of a perfect absorber with that gap, a film's efficiency would be 26.0%.", "Spin–orbit coupling, which is left out, narrows the least direct gap by 0.17 eV, and may move the onsets by as much."]}, "run_times": {"this_property": ["HSE06 single point with band energies (10 atoms, 54 k-points, bands at 7 k-points): 22 s on 32 vCPUs (AMD EPYC).", "r²SCAN+rVV10 single point with independent-particle optics (10 atoms, 96 k-points, 48-point k-mesh for the optics, 144 bands, k·p interpolation between the k-points): 93 s on 4 vCPUs (AMD EPYC).", "r²SCAN+rVV10 single point with independent-particle optics (10 atoms, 96 k-points, 1 k-point for the optics, 28 empty bands): 41 s on 4 vCPUs (AMD EPYC).", "Together these used 21 vCPU-minutes."]}}